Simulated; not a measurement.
{"formula": "BaAg2S2", "space_group": "I4/mmm", "property": "elastic stiffness", "method": {"name": "r²SCAN, from the stresses under strains of about 1% with the atoms relaxed, at 0 K", "program": "dft", "known_error": "In our tests of r²SCAN on semiconductors and insulators without moments, the bulk modulus was typically 6% from the measured one (167 crystals), and the shear modulus 4%, mostly too high (57)."}, "notes": ["The constants are the independent ones, in Voigt's notation, with x along a and y in the plane of a and b.", "The first three moduli are a polycrystal's, as Hill's means of Reuss's and Voigt's bounds, and they give the sound speeds and the Debye temperature. The hydrostatic bulk modulus is a single crystal's, in the limit of zero pressure. The minimum conductivity is Cahill's estimate of what vibrations alone would carry in the same solid fully disordered, at high temperature, and isn't the crystal's.", "An elastically stable crystal can still have unstable vibrations.", "The remaining notes are on the crystal's structure and ground state.", "r²SCAN puts Cu's and Ag's filled d levels too high, so such a compound's gap is typically 0.6 to 1.1 eV too narrow, and can close."], "caution": "The crystal's structure or ground state is in some doubt; see the notes after the results.", "values": {"bulk_modulus_GPa": 59.9, "shear_modulus_GPa": 23.4, "young_modulus_GPa": 62.0, "poisson_ratio": 0.33, "elastically_stable": true, "elastic_constants_GPa": {"C11": 106, "C12": 35.2, "C13": 40.1, "C33": 97.3, "C44": 16.6, "C66": 24.3}, "density_g_per_cm3": 6.09, "hydrostatic_bulk_modulus_GPa": 59.9, "bulk_modulus_bounds_GPa": [59.9, 59.9], "shear_modulus_bounds_GPa": [22.3, 24.4], "universal_anisotropy_index": 0.46, "bulk_over_shear_modulus": 2.57, "young_moduli_along_x_y_z_GPa": [85.3, 85.3, 74.5], "linear_compressibilities_along_x_y_z_per_TPa": [5.45, 5.45, 5.78], "longitudinal_sound_speed_km_per_s": 3.87, "transverse_sound_speed_km_per_s": 1.96, "mean_sound_speed_km_per_s": 2.2, "debye_temperature_K": 231, "minimum_lattice_thermal_conductivity_W_per_m_K": 0.54}, "structure": {"cell": {"a": 4.075, "c": 13.706}, "sites": [["Ag", "4d", 0, 0.5, 0.25], ["Ba", "2a", 0, 0, 0], ["S", "4e", 0, 0, 0.3774]], "relaxed_in": "r²SCAN", "starting_structure": "a calculated one from the Open Quantum Materials Database"}, "ground_state": {"method": "r²SCAN", "program": "dft", "energy_above_hull_meV_per_atom": 44, "magnetic_order": "none"}, "notes_on_the_results": {"notes": ["The remaining notes are on the crystal's structure and ground state.", "The crystal lies 44 meV per atom above another structure of this formula, one from our own calculations in space group R-3.", "Another structure of this formula, a measured one (COD 1509711) in space group P-3m1, lies 18 meV per atom below the crystal."]}, "run_times": {"this_property": ["r²SCAN relaxation in a fixed cell for the elastic constants, 4 runs (5 atoms, 147 k-points): from 9 s (2 steps) to 14 s (4 steps) on 4 vCPUs (AMD EPYC), summing to 46 s."]}}